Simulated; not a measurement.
{"formula": "C21H10BrClMnNO4", "space_group": "P-1", "property": "relaxed structure and formation energy", "method": {"name": "r²SCAN+rVV10", "program": "dft", "known_error": "On molecular and organic crystals with hydrogen in our tests, none with a Hubbard U, it put 14 formation energies 0.1 eV per atom below their measured enthalpies, and made volumes 5% too small, on average. Its competing phases and elements may have used any of our builds. Put on one zero, their energies agreed within 0.13 meV per atom in nine of ten, but about one magnetic run in fifty ended in another state."}, "notes": ["The hull is built from a list of measured and predicted phases of these elements, in the same method. Most of those were relaxed by a learned potential and then loosely by DFT, which in a few left the potential's cell as it was.", "In our tests the cohesive energies of 22 transition metals missed by 0.4 eV per atom on average, and a compound carries its elements' errors in proportion.", "The formation energy leaves out zero-point energy, which matters with so much hydrogen.", "The cohesive energy is relative to free atoms, and not to free molecules.", "An organic compound can lie far above the hull and still keep, since its bonds change only over high barriers.", "The groups are judged by their atoms' distances, and leave out bonds to metals.", "A label such as H1 counts that element's sites, in the structure's order.", "Our list of phases has no other structure of this formula, so none was compared."], "caution": "Some of these results are doubtful; see the notes after them.", "values": {"formation_energy_eV_per_atom": -0.177, "energy_above_hull_meV_per_atom": 313, "cohesive_energy_eV_per_atom": 5.5, "band_gap_eV": 1.23, "gap_is_direct": true, "least_direct_gap_eV": 1.23, "density_g_per_cm3": 1.83, "volume_Å3_per_atom": 11.86, "magnetic_order": "none", "covalent_groups_of_non_metals_per_formula_unit": {"C18H10ClNO": 1, "CO": 3}, "dimensions_of_bonding": 0, "is_polar": false, "nearest_neighbours_Å": {"H–C": 1.08, "C–O": 1.15, "N–C": 1.3, "C–C": 1.38, "C–Cl": 1.73, "Mn–C": 1.78, "Mn–Br": 2.52}, "neighbours": {"N": "2 C at 1.30 and 1.41 Å (121° apart) and 1 Mn at 2.04 Å", "H1, H2, H3, H4, H5, H6, H7, H8, H9 and H10": "1 C at 1.08 to 1.09 Å", "Mn": "3 C (2 at 1.78 and 1 at 1.79 Å), 1 N at 2.04 Å, 1 O at 2.06 Å and 1 Br at 2.52 Å [MnC₃NOBr octahedron, uneven bonds, angles 80 to 98°]", "C1, C2, C3, C4, C5, C7, C11, C15, C18 and C20": "1 H at 1.08 to 1.09 Å and 2 C at 1.38 to 1.42 Å (C–C–C 118 to 123°)", "C6 and C12": "2 C at 1.40 to 1.48 Å and 1 N at 1.30 to 1.41 Å", "C8, C10, C13 and C17": "3 C at 1.38 to 1.46 Å", "C9": "2 C at 1.39 Å (122° apart) and 1 Cl at 1.73 Å", "C14, C19 and C21": "1 O at 1.15 Å and 1 Mn at 1.78 to 1.79 Å (O–C–Mn 177 to 178°)", "C16": "1 O at 1.24 Å and 2 C at 1.45 and 1.48 Å", "O1, O2 and O3": "1 C at 1.15 Å", "O4": "1 C at 1.24 Å and 1 Mn at 2.06 Å (C–O–Mn 111°)", "Br": "1 Mn at 2.52 Å", "Cl": "1 C at 1.73 Å"}, "lowest_mixture_of_other_formulas": [{"formula": "C", "share_of_atoms": 0.534}, {"formula": "MnCl2·4H2O", "space_group": "P2_1/c", "share_of_atoms": 0.192, "formation_energy_eV_per_atom": -1.206, "structure_is_from": "the Materials Project"}, {"formula": "NH4Br", "space_group": "P-43m", "share_of_atoms": 0.154, "formation_energy_eV_per_atom": -0.6, "structure_is_from": "the Materials Project"}, {"formula": "H2O", "space_group": "R-3", "share_of_atoms": 0.064, "formation_energy_eV_per_atom": -1.067, "structure_is_from": "the Materials Project"}, {"formula": "MnO(OH)", "space_group": "P2_1/c", "share_of_atoms": 0.034, "formation_energy_eV_per_atom": -1.754, "structure_is_from": "the Materials Project"}, {"formula": "MnCO3", "space_group": "R-3c", "share_of_atoms": 0.021, "formation_energy_eV_per_atom": -1.782, "structure_is_from": "the Materials Project"}], "energy_above_that_mixture_meV_per_atom": 313}, "structure": {"cell": {"a": 7.675, "b": 8.319, "c": 16.257, "alpha": 76.98, "beta": 75.53, "gamma": 68.6}, "sites": [["N", "2i", 0.2186, 0.2921, 0.2573], ["H", "2i", -0.0104, 0.8509, 0.9215], ["H", "2i", 0.0407, 0.2224, 0.6086], ["H", "2i", 0.0761, 0.3017, 0.8045], ["H", "2i", 0.0582, 0.801, 0.6312], ["H", "2i", 0.174, 0.0943, 0.9314], ["H", "2i", 0.1951, 0.6055, 0.2833], ["H", "2i", 0.2672, 0.6375, 0.8238], ["H", "2i", 0.2953, 0.6278, 0.5232], ["H", "2i", 0.3809, 0.8416, 0.0521], ["H", "2i", 0.4633, 0.6376, 0.1816], ["Mn", "2i", 0.3876, 0.0382, 0.2812], ["C", "2i", 0.001, 0.3327, 0.8676], ["C", "2i", 0.0554, 0.2135, 0.9411], ["C", "2i", 0.036, 0.7564, 0.9764], ["C", "2i", 0.0438, 0.349, 0.6136], ["C", "2i", 0.0523, 0.6764, 0.6251], ["C", "2i", 0.0829, 0.3915, 0.319], ["C", "2i", 0.0879, 0.5541, 0.3255], ["C", "2i", 0.1478, 0.5138, 0.1214], ["C", "2i", 0.1809, 0.4162, 0.5601], ["C", "2i", 0.1908, 0.6009, 0.9628], ["C", "2i", 0.1858, 0.5791, 0.5648], ["C", "2i", 0.2418, 0.3578, 0.1766], ["C", "2i", 0.242, 0.4836, 0.0363], ["C", "2i", 0.2763, -0.0086, 0.3897], ["C", "2i", 0.3014, 0.5519, 0.883], ["C", "2i", 0.3958, 0.2401, 0.1206], ["C", "2i", 0.3941, 0.3233, 0.0324], ["C", "2i", 0.4522, 0.3967, 0.8797], ["C", "2i", 0.4401, 0.9123, 0.6823], ["C", "2i", 0.5005, 0.279, 0.954], ["C", "2i", 0.4725, 0.1877, 0.7136], ["O", "2i", 0.21, 0.9544, 0.4599], ["O", "2i", 0.3289, 0.8843, 0.6566], ["O", "2i", 0.3888, 0.3346, 0.7089], ["O", "2i", 0.496, 0.0966, 0.153], ["Br", "2i", 0.1505, 0.9619, 0.2275], ["Cl", "2i", 0.3555, 0.2913, 0.488]], "relaxed_in": "r²SCAN+rVV10", "before_relaxation": {"source": "a measured one from the Crystallography Open Database", "space_group": "P-1", "cell": {"a": 8.099, "b": 8.497, "c": 16.14, "alpha": 77.34, "beta": 75.64, "gamma": 70.47}, "sites": [["N", "2i", 0.2061, 0.296, 0.2505], ["H", "2i", 0.0123, 0.8409, 0.927], ["H", "2i", 0.0412, 0.268, 0.6029], ["H", "2i", 0.0652, 0.3253, 0.8161], ["H", "2i", 0.0705, 0.7761, 0.6449], ["H", "2i", 0.1419, 0.1254, 0.9369], ["H", "2i", 0.1788, 0.5804, 0.2976], ["H", "2i", 0.2741, 0.6335, 0.825], ["H", "2i", 0.2862, 0.6222, 0.5464], ["H", "2i", 0.4251, 0.794, 0.0609], ["H", "2i", 0.4846, 0.5789, 0.183], ["Mn", "2i", 0.3677, 0.0533, 0.2766], ["C", "2i", 0.0008, 0.3424, 0.8714], ["C", "2i", 0.0458, 0.2219, 0.945], ["C", "2i", 0.046, 0.758, 0.9731], ["C", "2i", 0.0467, 0.3703, 0.6121], ["C", "2i", 0.0652, 0.6723, 0.6378], ["C", "2i", 0.0723, 0.3912, 0.3125], ["C", "2i", 0.0837, 0.5401, 0.3277], ["C", "2i", 0.1403, 0.5157, 0.1154], ["C", "2i", 0.1836, 0.4326, 0.5662], ["C", "2i", 0.187, 0.617, 0.9582], ["C", "2i", 0.1928, 0.5811, 0.5784], ["C", "2i", 0.2282, 0.3617, 0.1702], ["C", "2i", 0.239, 0.4932, 0.029], ["C", "2i", 0.2662, 0.0059, 0.3877], ["C", "2i", 0.303, 0.566, 0.8763], ["C", "2i", 0.3752, 0.2533, 0.1133], ["C", "2i", 0.3776, 0.3417, 0.0258], ["C", "2i", 0.44, 0.435, 0.8705], ["C", "2i", 0.4658, 0.887, 0.6899], ["C", "2i", 0.4828, 0.3062, 0.945], ["C", "2i", 0.4917, 0.1586, 0.7164], ["O", "2i", 0.2054, 0.9715, 0.4586], ["O", "2i", 0.3696, 0.8538, 0.6652], ["O", "2i", 0.4025, 0.2975, 0.7116], ["O", "2i", 0.4683, 0.1158, 0.145], ["Br", "2i", 0.1507, 0.9585, 0.2272], ["Cl", "2i", 0.3479, 0.3167, 0.4928]]}}, "measured": ["Measured at an unlisted temperature: a = 8.099 Å, b = 8.497 Å, c = 16.140 Å, α = 77.34°, β = 75.64° and γ = 70.47° (Carrington et al., Dalton transactions, 2015; COD 7034948). The relaxed volume is 7.7% smaller. In the measured cell, the relaxed fractional coordinates put the farthest atom 0.47 Å from its measured place. One C atom's nearest O in the measured crystal lies at 1.09 Å, and in the relaxed one those two lie 1.15 Å apart. One C atom's 2 nearest C in the measured crystal lie at a mean of 1.36 Å, and in the relaxed one the same atoms lie at a mean of 1.39 Å. Either the calculation or the measurement may be at fault, since published coordinates are often much less sure than the cell."], "notes_on_the_results": {"notes": ["DFT reaches this structure both by itself and after a learned potential has taken the relaxation's first steps. No distortion of lower symmetry was looked for, except any that an order of spins or orbitals brings, so the crystal may be unstable against one.", "Its volume ends 8% smaller than in the measured structure from which it began. The calculation leaves out thermal and zero-point expansion.", "The strongest bonds, judged by their lengths, form separate MnC₂₁O₄NH₁₀BrCl groups, and the shortest contact between those is H–H at 2.35 Å. Between atoms other than H it is O–O at 3.04 Å.", "The formation energy is relative to N₂ molecules, H₂ molecules, antiferromagnetic δ-Mn (lower in r²SCAN+rVV10 than its usual form), graphite, O₂ molecules, solid Br₂ and Cl₂ molecules.", "No moments survive from a start with parallel spins.", "The band gap is direct, at the zone-boundary point k = (0.5, 0, 0). The conduction bands are as low at the zone-boundary point k = (0.5, 0, 0.5), to within 0.01 eV. Here k is in the reciprocal axes of the conventional cell.", "In our tests on crystals of molecules, so narrow a gap in r²SCAN+rVV10 was typically 25 to 40% narrower than HSE06's."]}, "run_times": {"relaxation_and_ground_state": ["The learned potential PET-OMat, first guess at the structure, which DFT may not use (78 atoms): 36 s on 4 vCPUs (Intel Xeon).", "r²SCAN+rVV10 single point, 2 runs (78 atoms, 12 k-points, spin-polarised): 13 to 16 s each on 16 vCPUs (AMD EPYC).", "r²SCAN+rVV10 relaxation, 6 runs (78 atoms): from 7 s (12 k-points, 2 steps) to 2.2 min (12 k-points, 19 steps) on 16 vCPUs, summing to 5.1 min.", "r²SCAN+rVV10 single point with band energies, 2 runs (78 atoms, 12 k-points): 19 s (bands at 53 k-points) and 50 s (bands at 56 k-points) on 16 vCPUs.", "Together these used 1.8 vCPU-hours."]}}